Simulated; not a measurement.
{"material": "amorphous SiO₂/largely crystalline HfO₂ with an oxide layer of 75% Y and 25% Gd", "family": "dipole layers between amorphous silica and largely crystalline hafnia", "design": {"dopant": "Y", "codopant": "Gd", "share": 25}, "added_cations_1e14_per_cm2": {"Gd": 1.81, "Y": 5.44}, "method": "Learned potentials made this structure. NEP89 quenched the two films, and PET-MAD relaxed them, and then, with every mass set to 25 u, melted the middle of the stack at 5000 K, held it at 3200 K for 4.5 ps, cooled it to 1400 K in 9 ps and then to 100 K, and relaxed it. r²SCAN in VASP at 420 eV (PAW, Γ point, dipole correction) then relaxed it for up to 12 steps, towards 0.12 eV/Å. Atoms tagged 0 stayed where the potentials put them, and those tagged 2 moved as one body. A threshold shift is the vacuum step of a blank, which is the same stack with a layer of HfO₂, less this stack's. The learned potential is poor for open 4f shells, so it melted Y in place of Gd, and only the DFT relaxation tells the two apart. There Gd is trivalent, with its 4f electrons held in the core, so their levels are left out of the gap. Our DFT code has no PAW file of Eu, Gd or Yb with 4f in the core, so VASP calculated these cells. The undoped ones are our DFT code's.", "check_against_measurements": "This method missed its check: for six elements, differences between mean shifts were 0.32 V off, where 0.25 was allowed and predicting no change gives 0.44. That supports a large change's direction, and not its size. The other quantities are unchecked. Measured with Gd alone, in other stacks: about −0.35 V from a cap of unknown dose, though +0.11 V without the gate's silicon overlayer (Caraveo-Frescas et al., Applied Physics Letters, 2012). Measured with Y alone, in other stacks: −0.14 V for 0.1 nm of its oxide, and −0.22 V for 0.7 nm (Zheng et al., IEEE Transactions on Electron Devices, 2022).", "limits": "There is no silicon channel, gate metal or fixed charge, and the layer was put at the interface by hand. The potentials have no explicit long-range electrostatics. PET-MAD's energies favour large dipoles more than r²SCAN's do, so it probably exaggerates differences between layers. The slab's free faces can set its gap. The melt's height is fixed by an assumed volume for each oxide, which the added thickness mostly repeats.", "note": "This is one small glass. Its step scatters from glass to glass by 0.6 to 1.2 V, depending on the layer, so only the mean of many is a prediction. A state's shares are of its weight inside VASP's PAW spheres, and another division would give other shares.", "zero_of_the_shifts": "The blank only adds HfO₂ to HfO₂, which should shift nothing, yet its vacuum step lies 0.26 ± 0.05 V from that of the stack with no layer, for an unknown cause. So the zero of these shifts is unsure by about that much, and those from the blank were mostly more negative than the measured ones.", "threshold_shift_of_all_cells_V": {"mean": -0.417, "standard_error": 0.066, "cells": 128, "mean_from_the_stack_with_no_layer": -0.152}, "r2SCAN": {"vacuum_step_hafnia_less_silica_eV": -0.379, "slab_gap_eV": 4.218, "highest_filled_state_shares": {"O": 0.92, "Si": 0.0, "Hf": 0.08, "Y": 0.0, "Gd": 0.0}, "lowest_empty_state_shares": {"O": 0.16, "Si": 0.0, "Hf": 0.84, "Y": 0.0, "Gd": 0.0}, "threshold_shift_V": -1.114, "largest_force_left_eV_per_angstrom": 0.155, "dopants": {"Gd": {"effective_coordination_number": 5.18, "oxygen_bond_angstrom": 2.274, "share_of_its_oxygens_on_Si": 0.42, "share_of_its_oxygens_on_Hf": 0.5}, "Y": {"effective_coordination_number": 5.28, "oxygen_bond_angstrom": 2.279, "share_of_its_oxygens_on_Si": 0.69, "share_of_its_oxygens_on_Hf": 0.38}}, "Si_O_Si_bridges": 39, "oxygens_on_one_Si": 18, "O_O_bonds": 0}, "HSE06_on_that_structure": {"slab_gap_eV": 5.277}, "structure_from_the_learned_potentials": {"cell_angstrom": [10.5, 10.5, 29.0], "elements": "O Si Si O O Si Si O O Si O O Si O O O O O Si O O O O O O O O O Si O O Si O O O Si Si O O O Si O O O Si O O Si O O Si Si Si O Si O O O O Si O O Si Si Si O Si Si O O O O Hf Hf O Hf Hf O O O Hf Hf O O O O O O O O O O Hf O O O Hf Hf Hf O O O O O O Hf O Hf O O O O O O O O O Hf Hf Hf O O O Hf O O O Hf O O Hf Hf Hf O O Hf O O Hf O O Hf O Hf O O O O O O O Y O O O O O Y Gd Y Gd Y Y Y", "tags": "10001011111010010011000010101010111011110000100001011100011010100010011012111211221212221212222112122111222112121122222121111112121121222211112211111111111111111111", "positions_angstrom": [[10.321, 0.104, 9.8], [2.773, 7.508, 5.968], [5.548, 6.995, 6.772], [3.584, 1.217, 7.713], [4.114, 0.067, 10.079], [3.217, 6.475, 8.478], [10.164, 5.178, 10.546], [8.501, 0.429, 12.63], [5.91, 9.992, 11.675], [8.831, 9.361, 12.561], [7.572, 2.513, 9.306], [2.497, 7.604, 7.567], [4.334, 0.12, 11.722], [8.548, 8.969, 5.81], [0.393, 4.509, 6.546], [10.463, 9.091, 12.227], [6.854, 7.806, 7.284], [10.115, 5.268, 8.909], [3.633, 1.436, 9.335], [9.16, 1.901, 15.419], [9.142, 8.653, 8.38], [6.147, 5.694, 6.01], [2.276, 0.732, 5.58], [8.913, 0.657, 7.347], [1.227, 4.832, 10.949], [10.33, 0.14, 5.202], [6.25, 4.053, 16.01], [8.212, 4.478, 7.254], [4.84, 4.862, 16.41], [4.796, 1.503, 5.43], [9.113, 4.205, 11.323], [2.027, 4.667, 6.5], [3.236, 6.447, 10.09], [6.006, 7.941, 10.009], [4.96, 2.358, 9.755], [0.05, 9.358, 8.8], [6.082, 3.41, 9.306], [0.42, 1.797, 13.254], [8.097, 8.681, 11.292], [1.762, 7.17, 12.074], [6.69, 4.342, 6.711], [7.545, 0.778, 5.086], [4.416, 7.71, 5.816], [2.776, 3.269, 6.09], [6.787, 9.207, 10.489], [5.593, 3.934, 7.853], [2.401, 5.958, 5.532], [9.656, 5.201, 7.362], [9.346, 6.672, 6.751], [3.604, 5.406, 12.386], [8.824, 0.057, 5.815], [2.442, 5.813, 11.376], [0.472, 7.85, 11.294], [0.884, 8.298, 9.79], [1.202, 10.078, 5.908], [2.55, 5.073, 7.988], [4.798, 6.534, 8.132], [9.891, 6.657, 11.165], [2.306, 1.909, 10.071], [6.364, 1.635, 5.843], [6.31, 4.478, 10.43], [6.475, 1.238, 7.426], [8.321, 4.323, 12.808], [3.366, 1.736, 6.197], [7.773, 1.135, 8.409], [0.888, 9.844, 7.498], [10.293, 2.654, 14.429], [8.456, 7.984, 7.076], [6.737, 3.186, 5.598], [4.707, 5.265, 17.948], [7.318, 0.026, 9.581], [1.851, 8.677, 5.314], [2.314, 2.255, 16.861], [4.606, 2.203, 23.488], [10.316, 5.026, 20.206], [8.127, 0.936, 19.646], [1.071, 6.926, 19.928], [2.854, 1.055, 23.912], [3.684, 1.245, 15.688], [9.123, 4.59, 16.676], [2.852, 10.121, 22.384], [6.358, 10.119, 22.383], [8.45, 8.665, 13.958], [4.605, 3.456, 21.906], [4.875, 6.147, 15.434], [6.357, 8.746, 23.853], [9.856, 8.745, 23.864], [8.116, 8.708, 21.901], [8.242, 10.326, 17.995], [2.853, 6.307, 23.913], [6.451, 8.964, 15.77], [4.605, 0.732, 22.097], [9.853, 4.866, 22.389], [8.105, 5.984, 22.093], [6.356, 1.054, 23.911], [2.872, 10.201, 20.304], [9.404, 8.709, 18.414], [4.605, 7.454, 23.485], [4.513, 5.93, 19.759], [1.097, 8.708, 21.901], [8.108, 3.458, 21.904], [7.695, 2.456, 18.439], [5.32, 7.514, 13.162], [3.229, 7.518, 19.668], [1.104, 0.735, 22.096], [2.852, 4.867, 22.391], [4.604, 5.981, 22.098], [1.087, 3.549, 19.73], [6.394, 10.374, 20.223], [6.357, 3.496, 23.859], [2.443, 2.075, 18.944], [8.107, 0.735, 22.092], [1.486, 4.026, 17.78], [10.33, 2.005, 19.576], [1.104, 3.457, 21.909], [2.851, 8.747, 23.852], [6.355, 6.306, 23.911], [8.107, 2.202, 23.486], [6.355, 4.868, 22.388], [7.671, 6.809, 20.037], [4.606, 8.706, 21.901], [6.428, 5.204, 20.284], [4.41, 9.808, 17.917], [4.812, 10.059, 16.072], [5.828, 7.603, 19.803], [1.376, 0.479, 17.261], [0.75, 6.568, 17.967], [8.107, 7.454, 23.484], [0.998, 8.861, 18.835], [9.851, 3.494, 23.862], [7.904, 3.058, 16.625], [1.213, 0.405, 19.303], [1.102, 7.455, 23.485], [2.672, 5.029, 20.261], [9.852, 6.302, 23.913], [9.855, 10.116, 22.386], [9.855, 1.051, 23.914], [1.103, 5.982, 22.097], [4.592, 9.243, 19.765], [4.879, 1.483, 12.526], [3.368, 8.848, 15.41], [0.527, 5.173, 16.497], [2.855, 3.496, 23.864], [1.104, 2.201, 23.491], [6.432, 1.198, 15.661], [3.728, 3.768, 15.964], [9.656, 7.489, 20.158], [0.942, 3.187, 15.494], [2.953, 10.12, 12.328], [9.931, 8.859, 16.484], [9.532, 4.044, 13.898], [6.813, 7.152, 14.585], [7.218, 3.137, 13.051], [1.548, 6.539, 15.399], [8.027, 7.278, 18.197], [7.521, 5.722, 12.952], [9.72, 10.182, 20.141], [1.124, 0.742, 11.486], [1.547, 8.474, 16.69], [8.26, 10.219, 15.625], [5.684, 6.311, 11.391], [5.125, 2.508, 14.548], [6.993, 1.581, 11.606], [3.352, 7.093, 14.08]]}, "structure_after_r2SCAN": {"cell_angstrom": [10.5, 10.5, 29.0], "elements": "O Si Si O O Si Si O O Si O O Si O O O O O Si O O O O O O O O O Si O O Si O O O Si Si O O O Si O O O Si O O Si O O Si Si Si O Si O O O O Si O O Si Si Si O Si Si O O O O Hf Hf O Hf Hf O O O Hf Hf O O O O O O O O O O Hf O O O Hf Hf Hf O O O O O O Hf O Hf O O O O O O O O O Hf Hf Hf O O O Hf O O O Hf O O Hf Hf Hf O O Hf O O Hf O O Hf O Hf O O O O O O O Y O O O O O Y Gd Y Gd Y Y Y", "tags": "10001011111010010011000010101010111011110000100001011100011010100010011012111211221212221212222112122111222112121122222121111112121121222211112211111111111111111111", "positions_angstrom": [[10.364, 0.118, 9.802], [2.773, 7.508, 5.968], [5.548, 6.995, 6.772], [3.584, 1.217, 7.713], [4.08, 0.027, 10.079], [3.217, 6.475, 8.478], [10.16, 5.227, 10.524], [8.543, 0.466, 12.74], [5.987, 10.075, 11.619], [8.922, 9.391, 12.571], [7.599, 2.53, 9.276], [2.497, 7.604, 7.567], [4.395, 0.115, 11.708], [8.548, 8.969, 5.81], [0.393, 4.509, 6.546], [10.552, 9.159, 12.19], [6.854, 7.806, 7.284], [10.115, 5.268, 8.909], [3.666, 1.412, 9.331], [9.163, 2.404, 15.169], [9.142, 8.653, 8.38], [6.147, 5.694, 6.01], [2.276, 0.732, 5.58], [8.913, 0.657, 7.347], [1.2, 4.844, 10.978], [10.33, 0.14, 5.202], [6.214, 4.787, 15.541], [8.212, 4.478, 7.254], [4.786, 5.497, 16.085], [4.796, 1.503, 5.43], [8.977, 4.313, 11.135], [2.027, 4.667, 6.5], [3.235, 6.414, 10.086], [6.112, 8.024, 9.887], [5.025, 2.277, 9.722], [0.05, 9.358, 8.8], [6.098, 3.386, 9.291], [0.386, 2.121, 13.028], [8.187, 8.778, 11.273], [1.801, 7.199, 11.999], [6.69, 4.342, 6.711], [7.545, 0.778, 5.086], [4.416, 7.71, 5.816], [2.776, 3.269, 6.09], [6.867, 9.253, 10.469], [5.593, 3.934, 7.853], [2.401, 5.958, 5.532], [9.656, 5.201, 7.362], [9.346, 6.672, 6.751], [3.638, 5.373, 12.382], [8.824, 0.057, 5.815], [2.455, 5.778, 11.407], [0.508, 7.885, 11.262], [0.903, 8.294, 9.745], [1.202, 10.078, 5.908], [2.55, 5.073, 7.988], [4.798, 6.534, 8.132], [9.912, 6.709, 11.155], [2.363, 1.93, 10.088], [6.364, 1.635, 5.843], [6.274, 4.444, 10.425], [6.475, 1.238, 7.426], [8.198, 4.577, 12.594], [3.366, 1.736, 6.197], [7.773, 1.135, 8.409], [0.888, 9.844, 7.498], [10.298, 3.089, 14.164], [8.456, 7.984, 7.076], [6.737, 3.186, 5.598], [4.732, 5.801, 17.644], [7.388, 0.068, 9.587], [1.851, 8.677, 5.314], [2.313, 2.928, 16.51], [4.589, 2.958, 23.016], [10.258, 5.741, 19.772], [8.097, 1.672, 19.2], [1.055, 7.652, 19.501], [2.838, 1.81, 23.44], [3.604, 1.892, 15.259], [9.069, 5.213, 16.199], [2.836, 10.876, 21.913], [6.341, 10.874, 21.911], [8.573, 8.677, 13.939], [4.588, 4.211, 21.434], [4.698, 6.861, 15.245], [6.341, 9.501, 23.381], [9.839, 9.5, 23.392], [8.1, 9.463, 21.43], [8.18, 11.02, 17.589], [2.836, 7.062, 23.442], [6.354, 9.596, 15.161], [4.589, 1.486, 21.626], [9.836, 5.62, 21.917], [8.088, 6.739, 21.622], [6.34, 1.809, 23.439], [2.882, 10.919, 19.851], [9.391, 9.458, 18.04], [4.588, 8.209, 23.013], [4.499, 6.666, 19.348], [1.08, 9.463, 21.43], [8.091, 4.213, 21.433], [7.619, 3.152, 17.976], [5.287, 7.8, 12.839], [3.242, 8.253, 19.13], [1.088, 1.49, 21.624], [2.835, 5.622, 21.92], [4.587, 6.736, 21.627], [1.033, 4.27, 19.296], [6.375, 11.116, 19.787], [6.34, 4.251, 23.388], [2.397, 2.801, 18.597], [8.091, 1.49, 21.621], [1.425, 4.702, 17.355], [10.282, 2.735, 19.139], [1.087, 4.212, 21.437], [2.834, 9.502, 23.381], [6.338, 7.061, 23.44], [8.091, 2.956, 23.015], [6.338, 5.623, 21.916], [7.67, 7.492, 19.562], [4.589, 9.461, 21.43], [6.416, 5.932, 19.844], [4.501, 10.583, 17.499], [4.822, 10.78, 15.646], [5.834, 8.317, 19.357], [1.403, 1.16, 16.923], [0.693, 7.242, 17.561], [8.09, 8.209, 23.012], [0.966, 9.558, 18.495], [9.834, 4.249, 23.391], [7.832, 3.678, 16.163], [1.199, 1.124, 18.933], [1.085, 8.21, 23.014], [2.628, 5.806, 19.814], [9.835, 7.057, 23.442], [9.839, 10.871, 21.915], [9.838, 1.806, 23.442], [1.086, 6.737, 21.626], [4.605, 9.959, 19.317], [4.873, 1.533, 12.442], [3.382, 9.513, 15.117], [0.464, 5.859, 16.103], [2.838, 4.251, 23.392], [1.087, 2.956, 23.019], [6.382, 1.889, 15.313], [3.71, 4.368, 15.664], [9.631, 8.198, 19.724], [0.955, 3.752, 15.117], [3.066, 9.987, 12.359], [9.959, 9.634, 16.14], [9.485, 4.424, 13.594], [6.711, 7.525, 14.396], [7.158, 3.352, 12.91], [1.497, 7.182, 15.017], [8.014, 8.036, 17.738], [7.374, 5.954, 12.727], [9.697, 10.925, 19.704], [1.154, 0.81, 11.475], [1.573, 9.153, 16.371], [8.227, 10.751, 15.244], [5.603, 6.384, 11.234], [5.009, 3.152, 14.153], [7.034, 1.646, 11.623], [3.298, 7.855, 13.761]]}, "run_times": ["melt and quench of 2 cells with the learned potential PET-MAD, 64 runs (164 atoms): 2,762 to 4,802 s each on 4 vCPUs (AMD EPYC, Intel Xeon).", "r²SCAN relaxation in VASP, 128 runs (164 atoms): 996 to 7,577 s each on 16 vCPUs (AMD EPYC, Intel Xeon).", "HSE06 single point in VASP, 4 runs (164 atoms): 1,537 to 2,194 s each on 16 vCPUs (AMD EPYC, Intel Xeon)."]}